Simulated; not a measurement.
{"formula": "Ca2RhO4", "space_group": "I4_1/acd", "property": "relaxed structure and formation energy", "method": {"name": "r²SCAN", "program": "dft", "known_error": "On oxides and halides in our tests, it missed measured formation enthalpies by 0.07 eV per atom and volumes by 1% on average. Its competing phases and elements may have used any of our builds. Put on one zero, their energies agreed within 0.13 meV per atom in nine of ten, but about one magnetic run in fifty ended in another state."}, "notes": ["A learned potential took the relaxation's first steps, and DFT finished it. No distortion of lower symmetry was looked for, except any that an order of spins or orbitals brings, so the crystal may be unstable against one.", "The hull is built from a list of measured and predicted phases of these elements, in the same method. Most of those were relaxed by a learned potential and then loosely by DFT, which in a few left the potential's cell as it was.", "In our tests the cohesive energies of 22 transition metals missed by 0.4 eV per atom on average, and a compound carries its elements' errors in proportion.", "The states at the Fermi level are averaged over about 0.1 eV.", "A label such as O1 counts that element's sites, in the structure's order.", "The formation energy is relative to fcc Ca, fcc Rh and O₂ molecules.", "Without a U, r²SCAN can turn an insulating oxide or halide with moments into a metal.", "The calculation leaves out spin–orbit coupling, which is strong on Rh, and can change or remove the moments, and with them the order and any gap.", "r²SCAN can give a metal moments that are too large, or that the real one lacks, and can choose the wrong order."], "caution": "Some of these results are doubtful; see the notes after them.", "structure": {"origin_choice": 2, "cell": {"a": 5.282, "c": 24.823}, "sites": [["Ca", "16d", 0, 0.25, 0.049], ["Rh", "8a", 0, 0.25, 0.375], ["O", "16d", 0, 0.25, 0.2926], ["O", "16f", 0.1795, 0.4295, 0.125]], "relaxed_in": "r²SCAN", "before_relaxation": {"source": "a guess, made by putting other elements into another crystal's structure, and relaxing or resizing it with learned potentials", "space_group": "I4_1/acd", "origin_choice": 2, "cell": {"a": 5.258, "c": 24.983}, "sites": [["Ca", "16d", 0, 0.25, 0.0484], ["Rh", "8a", 0, 0.25, 0.375], ["O", "16d", 0, 0.25, 0.2929], ["O", "16f", 0.176, 0.426, 0.125]]}}, "values": {"formation_energy_eV_per_atom": -2.242, "energy_above_hull_meV_per_atom": 48, "cohesive_energy_eV_per_atom": 5.24, "band_gap_eV": 0.0, "states_at_fermi_level_per_eV_per_atom": 0.41, "unenhanced_sommerfeld_coefficient_mJ_per_K2_per_mol_of_atoms": 0.97, "density_g_per_cm3": 4.74, "volume_Å3_per_atom": 12.37, "magnetic_order": "ferromagnetic", "kind_of_order_is_decided_in_this_method": false, "net_moment_μB_per_formula_unit": 1.0, "dimensions_of_bonding": 3, "is_polar": false, "nearest_neighbours_Å": {"Rh–O": 1.94, "Ca–O": 2.27}, "neighbours": {"Ca": "7 O (1 at 2.27, 2 at 2.31 and 4 at 2.65 Å) [2 more O at 3.05 Å]", "Rh": "6 O (4 at 1.94 and 2 at 2.05 Å) [RhO₆ octahedron]", "O1": "1 Rh at 2.05 Å and 5 Ca (1 at 2.27 and 4 at 2.65 Å)", "O2": "2 Rh at 1.94 Å (149° apart) and 2 Ca at 2.31 Å"}, "shortest_distances_of_other_pairs_Å": {"Ca–Rh": 3.25, "Ca–Ca": 3.59, "Rh–Rh": 3.74}, "lowest_mixture_of_other_formulas": [{"formula": "CaRhO3", "space_group": "Cmcm", "share_of_atoms": 0.714, "formation_energy_eV_per_atom": -1.919, "structure_is_from": "the Materials Project"}, {"formula": "CaO", "space_group": "Fm-3m", "share_of_atoms": 0.286, "formation_energy_eV_per_atom": -3.219, "structure_is_from": "the Materials Project"}], "energy_above_that_mixture_meV_per_atom": 48}, "notes_on_the_results": {"notes": ["Through its 7 O, Ca shares edges with 9 Ca and 4 Rh, and corners with 4 Ca and 1 Rh. Through its 6 O, Rh shares edges with 8 Ca, and corners with 2 Ca and 4 Rh (Rh–O–Rh 149°).", "Another structure of this formula, one from OQMD in space group Cmmm, lies 23 meV per atom below the crystal. That structure has a formation energy of −2.265 eV per atom and 14.1 Å³ per atom, and is listed with 7 atoms in its primitive cell. On its own mesh of k-points, that structure's gap is zero in r²SCAN (a full calculation may find another magnetic order, and a gap that differs by about 1 eV).", "The relaxed crystal is itself among the listed phases, one built by analogy with a form of Sr₂RhO₄.", "The magnetic order is undecided, since the lowest states are too close to rank with confidence.", "The Rh ions lie on a symmetry axis and, by a rough count from the net moment, may have their d level partly filled. Uniform strains that split it led to no clearly lower state, but no run started from a Jahn–Teller distortion that alternates from ion to ion. So r²SCAN could have missed a gap that needs such a distortion, or an order of the orbitals or charges.", "Its Fermi level lies about 0.6 eV below a gap of about 0.7 eV, with 4 holes between them for every 28 atoms."]}, "run_times": {"relaxation_and_ground_state": ["The learned potential PET-MAD, first guess at the structure, which DFT may not use (28 atoms): 11 s on 4 vCPUs (Intel Xeon).", "r²SCAN single point, 5 runs (28 atoms): from 26 s (25 k-points, spin-polarised) to 64 s (64 k-points, spin-polarised, light settings) on 4 vCPUs (Intel Xeon), summing to 3.3 min.", "r²SCAN single point, 10 runs (spin-polarised): from 13 s (28 atoms, 49 k-points, light settings) to 86 s (28 atoms, 256 k-points) on 16 vCPUs (Intel Xeon), summing to 6.6 min.", "r²SCAN relaxation, 4 runs (spin-polarised): from 74 s to 2.3 min (both of those: 28 atoms, 256 k-points, 5 steps) on 16 vCPUs (Intel Xeon), summing to 6.6 min.", "r²SCAN single point, 2 runs (28 atoms, spin-polarised, light settings): 65 s (64 k-points) and 3.3 min (49 k-points) on 16 vCPUs (Intel Xeon).", "r²SCAN single point (28 atoms, 64 k-points, spin-polarised, light settings): 6.9 min on 4 vCPUs (Intel Xeon).", "r²SCAN single point with band energies, 2 runs (28 atoms, 256 k-points, spin-polarised): 46 s (bands at 14 k-points) and 70 s (bands at 92 k-points) on 16 vCPUs (Intel Xeon).", "Together these used 5.9 vCPU-hours."]}}